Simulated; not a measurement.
{"formula": "KErO2", "space_group": "R-3m", "property": "electronic permittivity and Born charges", "method": {"name": "HSE06 perturbation theory, with the ions held, on the structure from r²SCAN", "program": "our DFT code", "known_error": "In our tests of HSE06 on 19 crystals without moments, the electronic permittivity was typically 2% from the measured one, and at worst 35% too low, but no tested crystal had 4f in the core."}, "notes": ["The indices and the reflectance, at normal incidence, hold well below the gap and above the vibrations, and the polarisability is by Clausius and Mossotti's relation. A single permittivity is a mean over directions, and the single index and the reflectance follow from the mean electronic permittivity. The principal indices are listed lowest first, and the birefringence is their spread.", "Tensors have x along a and y in the plane of a and b, and a Born tensor is that of the atom at its site's listed position, with a row for each direction of the field.", "The structure's stability wasn't tested in HSE06.", "The remaining notes are on the crystal's structure and ground state.", "Er is calculated as trivalent, with its 4f electrons held in the core, so their moment and levels are left out. Its PAW file is pslibrary's, regenerated with an added f projector that was set by agreement with VASP.", "The gap in r²SCAN is usually too narrow, but the 4f levels that are left out, above all Pr's and Tb's, can really lie inside a wide gap, and make the real one narrower still."], "caution": "The crystal's structure or ground state is in some doubt; see the notes after the results.", "values": {"electronic_permittivity": 3.2, "refractive_index": 1.79, "principal_refractive_indices": [1.711, 1.828, 1.828], "birefringence": 0.117, "reflectance_below_the_gap": 0.08, "electronic_polarisability_Å3_per_formula_unit": 6.29, "electronic_permittivity_tensor": [[3.34, 0, 0], [0, 3.34, 0], [0, 0, 2.93]], "born_charges_e": [{"site": "K", "mean": 1.2, "tensor": [[1.03, 0, 0], [0, 1.03, 0], [0, 0, 1.52]]}, {"site": "Er", "mean": 3.51, "tensor": [[4.07, 0, 0], [0, 4.07, 0], [0, 0, 2.39]]}, {"site": "O", "mean": -2.35, "tensor": [[-2.55, 0, 0], [0, -2.55, 0], [0, 0, -1.96]]}]}, "structure": {"cell": {"a": 3.409, "c": 18.545}, "sites": [["K", "3a", 0, 0, 0], ["Er", "3b", 0, 0, 0.5], ["O", "6c", 0, 0, 0.2282]], "relaxed_in": "r²SCAN", "starting_structure": "a calculated one from the Materials Project"}, "ground_state": {"method": "r²SCAN", "program": "our DFT code", "energy_above_hull_meV_per_atom": 0, "magnetic_order_without_4f_moments": "none"}, "notes_on_the_results": {"notes": ["The field's first k-mesh was too coarse, so HSE06's response is from a finer one.", "The remaining notes are on the crystal's structure and ground state.", "Learned potentials relaxed some other structures of this formula and put them higher, and DFT didn't calculate them, so one may still be lower."]}, "run_times": {"this_property": ["Our DFT code, HSE06 single point (4 atoms, 49 k-points): 12 s on 16 vCPUs (AMD EPYC).", "Our DFT code, HSE06 DFPT permittivity and Born charges with their ground state (4 atoms, 49 k-points): 36 s on 16 vCPUs (AMD EPYC).", "Our DFT code, HSE06 DFPT permittivity and Born charges with their ground state (4 atoms, 196 k-points, 256-point k-mesh for the field's response in a reduced basis, 480-point k-mesh for the sum of the electric susceptibility, 4×4×4 k-mesh for the exact exchange in that response): 4.2 min on 32 vCPUs (AMD EPYC).", "Together these used 2.4 vCPU-hours."]}}